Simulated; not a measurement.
{"formula": "La6Sb3P2Se", "space_group": "C2/m", "property": "plasma frequency and Fermi velocity", "method": {"name": "r²SCAN+rVV10", "program": "The DFT code and BoltzTraP2 26.3.1", "known_error": "In our tests on 28 metals, its plasma frequencies missed the measured ones by 13% in the median and were mostly too high, most of all in the magnets Fe and FeSn, at 1.7 and 2.6 times the measured."}, "notes": ["BoltzTraP2 interpolated the bands from 1171 irreducible k-points. The sums over the Fermi surface are at 300 K, without spin–orbit coupling. The plasma frequency is Drude's, unscreened. All electrons are taken to have one mean free path λ, which isn't calculated. Correlations that make electrons heavier are left out."], "structure": {"cell": {"a": 19.401, "b": 4.443, "c": 8.914, "beta": 103.4}, "sites": [["La", "4i", 0.1666, 0, 0.5981], ["La", "4i", 0.1715, 0, 0.0725], ["La", "4i", 0.4938, 0, 0.2509], ["Sb", "2a", 0, 0, 0], ["Sb", "4i", 0.3358, 0, 0.6663], ["P", "4i", 0.3335, 0, 0.1675], ["Se", "2c", 0, 0, 0.5]], "relaxed_in": "r²SCAN+rVV10", "starting_structure": "a calculated one from the Alexandria database"}, "values": {"plasma_frequency_eV": 2.65, "rms_fermi_velocity_1e5_m_per_s": 6.07, "resistivity_times_mean_free_path_1e-16_ohm_m2": 43.1, "lowest_plasma_frequency_eV": 2.46, "highest_plasma_frequency_eV": 2.78, "resistivity_times_mean_free_path_along_best_axis_1e-16_ohm_m2": 38.7, "resistivity_times_mean_free_path_along_worst_axis_1e-16_ohm_m2": 50.9}, "ground_state": {"method": "r²SCAN+rVV10", "program": "dft", "energy_above_hull_meV_per_atom": 32, "magnetic_order": "none"}, "notes_on_the_results": {"notes": ["The plasma frequency is 2.78 eV along b, 2.69 at 12° from the normal to the ab plane and 2.46 at 12° from a, with a root mean square of 2.65. On their own k-mesh, these sums have 0.23 states per eV and atom at the Fermi level.", "The resistivity times λ is 38.7 × 10⁻¹⁶ Ω m² along b, 41.6 at 11° from the normal to the ab plane and 50.9 at 11° from a, with a harmonic mean of 43.1."]}, "run_times": {"this_property": ["r²SCAN+rVV10 single point with band energies, 7 runs (12 atoms, 135 k-points): from 16 s (bands at 69 k-points) to 90 s (bands at 1,171 k-points) on 16 vCPUs (AMD EPYC), summing to 4.6 min.", "BoltzTraP2, band interpolation and Boltzmann transport, 4 runs (12 atoms, 3 bands): from 3 s (69 irreducible k-points) to 8 s (1,171 irreducible k-points) on 4 vCPUs (AMD EPYC), summing to 18 s.", "Together these used 75 vCPU-minutes."]}}